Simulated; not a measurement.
{"formula": "LaInWO6", "space_group": "P-31c", "property": "spin–orbit splittings at the band edges", "method": {"name": "r²SCAN with spin–orbit coupling", "program": "dft", "known_error": "In our tests on 11 semiconductors with no atom heavier than tellurium, r²SCAN's split-off energies were typically 5% under the measured ones (in Carrier and Wei, arXiv:cond-mat/0403409), while its gaps are usually too narrow, and its spin splittings have had only one test against measurement (Sakano et al., arXiv:1205.3005)."}, "notes": ["The bands, and so the gap, were made self-consistent with spin–orbit coupling, with no atom moved.", "The crystal has an inversion, which with time reversal keeps every level twofold, so no band's spins are split.", "The remaining notes are on the crystal's structure and ground state.", "In a wide-gap oxide of Ti, V, Nb, Ta, Mo or W, the gap in r²SCAN is typically 0 to 15% below the measured edge of absorption, by our tests."], "structure": {"cell": {"a": 5.408, "c": 10.158}, "sites": [["La", "2b", 0, 0, 0], ["In", "2c", "1/3", "2/3", 0.25], ["W", "2d", "2/3", "1/3", 0.25], ["O", "12i", 0.0318, 0.3835, 0.6419]], "relaxed_in": "r²SCAN", "starting_structure": "a calculated one from the Alexandria database"}, "values": {"r²SCAN_gap_without_the_coupling_eV": 3.14, "r²SCAN_gap_with_the_coupling_eV": 3.09, "valence_top_at": "H", "conduction_bottom_at": "Γ", "valence_spin_splitting_meV": 0, "valence_spin_splitting_coefficient_α_eV_Å": 0, "conduction_spin_splitting_meV": 0, "conduction_spin_splitting_coefficient_α_eV_Å": 0}, "ground_state": {"method": "r²SCAN", "program": "dft", "energy_above_hull_meV_per_atom": 97, "magnetic_order": "none"}, "notes_on_the_results": {"notes": ["Without the coupling, neither edge is a threefold level that lies clear of the other bands, so no split-off energy is given."]}, "run_times": {"this_property": ["r²SCAN+SOC single point with band energies (18 atoms, 48 k-points, with a search for the band edges over many further k-points): 17 s on 16 vCPUs (AMD EPYC)."]}}